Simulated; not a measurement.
{"formula": "Ni9GaSi2", "space_group": "P4/mmm", "property": "optical response and colour of a metal", "method": {"name": "r²SCAN", "program": "dft", "known_error": "In our tests on 21 metals, its reflectance near 633 nm missed the measured one by 4 percentage points in the median, but by 19 to 28 in copper, TiN and AuAl₂, and in an earlier test by 38 in VN."}, "notes": ["The spectrum is that of independent particles, without local fields or spin–orbit coupling. The free electrons' damping isn't calculated, but taken as 0.1 eV. The transitions between bands are smeared by 0.1 eV, and their lifetimes, which would smooth peaks and dips, are left out.", "A reflectance is a flat surface's at normal incidence, and the colour is that of its mirror reflection in daylight. They and ε are means over polarisations. The film is free-standing and has that mean ε, and the sunlight is AM1.5G. The sphere is far smaller than the wavelength, and a value for a range is a mean over photon energy.", "These are the figures of the magnetic order that is given, and can change much with that order. The plasma energy and colour can be far off if the moments are false.", "The lowest plasmon is taken as the first energy at which ε₁ rises through zero with an ε₂ under 2, or under 5 if that zero is sharp. The strongest peak of energy loss can lie far higher. Over 8 eV ε₁ often grazes zero, so the plasmon can be many eV wide, and another zero could have counted. Its energy hasn't been tested against measurement."], "caution": "The crystal's structure or ground state is in some doubt; see the notes after the results.", "structure": {"cell": {"a": 3.49, "c": 10.467}, "sites": [["Ni", "1a", 0, 0, 0], ["Ni", "2e", 0, 0.5, 0.5], ["Ni", "2g", 0, 0, 0.3367], ["Ni", "4i", 0, 0.5, 0.1731], ["Ga", "1c", 0.5, 0.5, 0], ["Si", "2h", 0.5, 0.5, 0.3336]], "relaxed_in": "r²SCAN", "starting_structure": "a calculated one from the Alexandria database"}, "values": {"unscreened_plasma_energy_of_free_electrons_eV": 2.25, "least_unscreened_plasma_energy_over_polarisations_eV": 2.14, "polarisation_of_plasmon_and_onset": "none, as they are those of the mean ε", "lowest_plasmon_eV": 19.5, "interband_onset_eV": null, "reflectance_percent": {"450 nm": 64, "550 nm": 68, "633 nm": 69, "650 nm": 69}, "permittivity_at_633_nm": {"ε1": -14, "ε2": 29}, "interband_ε2": {"0.5 eV": 25, "0.75 eV": 57, "1 eV": 81, "1.25 eV": 73, "1.5 eV": 52, "2 eV": 27, "3 eV": 8.9, "5 eV": 7.5}, "plasmonic_quality_−ε1/ε2_at_633_nm": 0.48, "colour_CIELAB": {"L*": 86, "a*": -2, "b*": 4, "C*": 4}, "sunlight_absorbed_by_an_opaque_piece_percent": 32, "daylight_through_a_10_nm_film_percent": 17, "width_of_hyperbolic_range_eV": 0.0, "absorption_of_a_small_sphere_in_water_um2_per_um3": {"400 to 700 nm": 16, "700 to 1350 nm": 2.4}, "mean_interband_ε2_from_800_to_2500_nm": 63}, "ground_state": {"method": "r²SCAN", "program": "dft", "energy_above_hull_meV_per_atom": 0, "magnetic_order": "ferromagnetic"}, "notes_on_the_results": {"notes": ["The free electrons' plasma energy is 2.25 eV (2.3 across c and 2.1 along c). The mean ε₁ first rises through zero at 0.28 eV, but with an ε₂ of 38 that is too damped to count as a plasmon. The lowest zero that is sharp, or has little loss, is the plasmon at 19.50 eV.", "Up to 8 eV, the mean ε₂ of the transitions between bands has local peaks of 83 at 1.1 eV and 8.3 at 4.6 eV. It is already over 1 at 0.3 eV, the lowest energy that is looked at, so no onset is given. A clear window, in which it stays under 1 just above the plasmon, is looked for only where the plasmon lies under 5 eV.", "Between 0.5 and 5 eV, a small sphere of it in water absorbs with its most prominent peak at 3.85 eV, where its cross-section for each volume is 51 μm² per μm³ and ε is −0.80 + 6.8i for the polarisation that absorbs most. The sphere's plasmon needs ε₁ near −3.5 and a small ε₂.", "The remaining notes are on the crystal's structure and ground state.", "DFT often gives a metal weak moments that the real one lacks, so this one's may not be real."]}, "run_times": {"this_property": ["r²SCAN single point with independent-particle optics (12 atoms, 726 k-points, 363-point k-mesh for the optics, 184 bands, k·p interpolation between the k-points, spin-polarised): 79 s on 16 vCPUs (AMD EPYC)."]}}